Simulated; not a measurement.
{"formula": "NaAg5Br8", "space_group": "I-4", "property": "relaxed structure and formation energy", "method": {"name": "r²SCAN+rVV10", "program": "dft"}, "notes": ["The hull is built from a list of measured and predicted phases of these elements, in the same method. Most of those were relaxed by a learned potential and then loosely by DFT, which in a few left the potential's cell as it was.", "In our tests the cohesive energies of 22 transition metals missed by 0.4 eV per atom on average, and a compound carries its elements' errors in proportion.", "The states at the Fermi level are averaged over about 0.1 eV.", "A label such as Ag1 counts that element's sites, in the structure's order.", "The formation energy is relative to bcc Na, fcc Ag and solid Br₂.", "Our list of phases has no other structure of this formula, so none was compared."], "caution": "Some of these results are doubtful; see the notes after them.", "values": {"formation_energy_eV_per_atom": -0.559, "energy_above_hull_meV_per_atom": 30, "cohesive_energy_eV_per_atom": 2.62, "band_gap_eV": 0.0, "states_at_fermi_level_per_eV_per_atom": 0.7, "unenhanced_sommerfeld_coefficient_mJ_per_K2_per_mol_of_atoms": 1.66, "density_g_per_cm3": 5.72, "volume_Å3_per_atom": 24.89, "magnetic_order": "none", "dimensions_of_bonding": 3, "is_polar": false, "nearest_neighbours_Å": {"Ag–Br": 2.68, "Na–Br": 2.8}, "neighbours": {"Na": "8 Br (4 at 2.80 and 4 at 3.53 Å) [distorted NaBr₈ triangular dodecahedron]", "Ag1": "8 Br (4 at 2.74 and 4 at 3.51 Å)", "Ag2": "6 Br at 2.68 to 2.96 Å [AgBr₆ octahedron, uneven bonds, angles 80 to 111°]", "Br1": "4 Ag at 2.68 to 2.96 Å and 1 Na at 3.53 Å", "Br2": "4 Ag (3 at 2.69 to 2.92 and 1 at 3.51 Å) and 1 Na at 2.80 Å"}, "shortest_distances_of_other_pairs_Å": {"Na–Ag": 3.62, "Ag–Ag": 3.66}, "lowest_mixture_of_other_formulas": [{"formula": "Ag3Br4", "space_group": "C2/m", "share_of_atoms": 0.833, "formation_energy_eV_per_atom": -0.397, "structure_is_by_analogy": true}, {"formula": "NaBr", "space_group": "Fm-3m", "share_of_atoms": 0.143, "formation_energy_eV_per_atom": -1.8, "structure_is_from": "the Materials Project"}, {"formula": "Br2", "share_of_atoms": 0.024}], "energy_above_that_mixture_meV_per_atom": 30}, "structure": {"cell": {"a": 9.18, "c": 8.271}, "sites": [["Na", "2a", 0, 0, 0], ["Ag", "2c", 0, 0.5, 0.25], ["Ag", "8g", 0.2535, 0.213, 0.3754], ["Br", "8g", 0.0379, 0.7817, 0.3494], ["Br", "8g", 0.0452, 0.712, 0.9001]], "relaxed_in": "r²SCAN+rVV10", "before_relaxation": {"source": "a calculated one from the Alexandria database", "space_group": "I-4", "cell": {"a": 10.189, "c": 7.911}, "sites": [["Na", "2a", 0, 0, 0], ["Ag", "2c", 0, 0.5, 0.25], ["Ag", "8g", 0.2416, 0.2416, 0.3823], ["Br", "8g", 0.0584, 0.7459, 0.3628], ["Br", "8g", 0.0729, 0.7429, 0.8746]]}}, "notes_on_the_results": {"notes": ["DFT reaches this structure both by itself and after a learned potential has taken the relaxation's first steps. No distortion of lower symmetry was looked for, except any that an order of spins or orbitals brings, so the crystal may be unstable against one.", "The crystal's relaxation moved far from the starting structure.", "Through its 8 Br, Na shares faces with 4 Ag, edges with 8 Ag, and corners with 4 Ag. Through its 8 Br, Ag1 shares faces with 4 Ag, edges with 4 Na and 4 Ag, and corners with 4 Ag. Through its 6 Br, Ag2 shares faces with 1 Na and 1 Ag, edges with 1 Na and 3 Ag, and corners with 1 Na and 9 Ag (Ag–Br–Ag 119 to 145°).", "No lower state came from starting with parallel or opposed spins. The first, coarse run had moments, which died in the relaxation.", "Its Fermi level lies about 0.2 eV below a gap of about 2.2 eV, with 2 holes between them for every 14 atoms.", "By the formula's charges, there are holes on its Ag or its anions, which r²SCAN+rVV10 may spread too far. So the real crystal may have moments or a gap, as most other salts with such holes do in our calculations."], "on_the_method": {"known_error": "On compounds with a large volume per atom in our tests, it missed measured formation enthalpies by 0.06 eV per atom and volumes by 1.7% on average. Its competing phases and elements may have used any of our builds. Put on one zero, their energies agreed within 0.13 meV per atom in nine of ten, but about one magnetic run in fifty ended in another state."}}, "run_times": {"relaxation_and_ground_state": ["The learned potential PET-MAD, first guess at the structure, which DFT may not use (14 atoms): 18 s on 4 vCPUs (Intel Xeon).", "r²SCAN+rVV10 single point, 3 runs (14 atoms): from 15 s (4×4×4 k-mesh, light settings) to 31 s (3×3×3 k-mesh, spin-polarised) on 4 vCPUs (Intel Xeon), summing to 70 s.", "r²SCAN+rVV10 single point, 14 runs: from 7 s to 36 s (both of those: 14 atoms, 4×4×4 k-mesh, spin-polarised, light settings) on 16 vCPUs (Intel Xeon), summing to 4.4 min.", "r²SCAN+rVV10 relaxation, 5 runs (14 atoms): from 5 s (45 k-points, 2 steps) to 62 s (96 k-points, spin-polarised, 8 steps) on 16 vCPUs (Intel Xeon), summing to 2.9 min.", "r²SCAN+rVV10 single point with band energies (14 atoms, 5×5×5 k-mesh, bands at 87 k-points): 13 s on 16 vCPUs (AMD EPYC).", "Together these used 2.1 vCPU-hours."]}}